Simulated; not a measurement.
{"title": "A matched pair for the selective deposition of Ru: Ru(tmm)(CO)₃, with SiMe₂(NMe₂)₂ as the inhibitor, on Cu(111) and on SiOCH", "precursor": "Ru(tmm)(CO)₃ [tricarbonyl(trimethylenemethane)ruthenium]", "inhibitor": "SiMe₂(NMe₂)₂ [bis(dimethylamino)dimethylsilane]", "co-reactant": "H₂ [hydrogen]", "series": ["Selective deposition: Ru(tmm)(CO)₃ [tricarbonyl(trimethylenemethane)ruthenium], after SiMe₂(NMe₂)₂ [bis(dimethylamino)dimethylsilane], on two surfaces. The first is each member in turn, and the second is methylated amorphous SiO₂ (a model of SiOCH), with 2.8 Si–CH₃ and 1.4 OH per nm²", "Selective deposition: each precursor, after SiMe₂(NMe₂)₂ [bis(dimethylamino)dimethylsilane], on two surfaces. The first is bare Cu(111), and the second is methylated amorphous SiO₂ (a model of SiOCH), with 2.8 Si–CH₃ and 1.4 OH per nm²", "Selective deposition: Ru(tmm)(CO)₃ [tricarbonyl(trimethylenemethane)ruthenium], after each inhibitor, on two surfaces. The first is bare Cu(111), and the second is methylated amorphous SiO₂ (a model of SiOCH), with 2.8 Si–CH₃ and 1.4 OH per nm²"], "method": "Plane-wave PAW DFT, on periodic slabs. Learned potentials quenched any glass and proposed the poses and paths, and r²SCAN+rVV10 refined the lowest, so it gives the structures, bond lengths and charges. The other functionals' energies are single points on those structures, with hybrids only where the slab has a gap. A lower pose or path may exist, and only a few sorts of first reaction were searched. On a layer those were up to three sorts at what is left of the surface, and one attack on the inhibitor.", "known_errors": "Such calculations failed our test of whether they predict a measured selectivity. A kinetic rule, which we fixed beforehand, turned their energies into a call of growth on one surface, on the other, or with no selectivity. It was right for 22 of 50 published cases (44%), where always saying “no selectivity” is right for 25. Of the 25 selective cases it got 6 and had 3 backwards, and it called 9 of the other 25 selective. Where all the functionals agreed it was right for 19 of 38. On 24 further cases it got 11, as does that same guess. This tests the slabs, the energies and that rule together, and says nothing of any one energy's accuracy. The simpler comparisons of rates that are given here weren't tested themselves, and neither they nor the methods' agreement should be read as a forecast of whether or where a film grows. Each surface is one small, ideal patch, which is taken to stay as it is. A rate is that of the most reactive site that was found, however scarce, so a face with few such sites can seem as reactive as one with many. Steps, grain boundaries, dirt, later reactions, the precursor's decomposition in the gas and the growth of nuclei are left out, so a ratio of first steps' rates isn't a film's selectivity. This method's transition states missed our check against measurements: r²SCAN+rVV10 put 18 of 19, mostly of small molecules on silicon and metals, lower against the gas than experiments do, and was off by 0.38 eV on average (76% of their mean size, or 3.7 decades in a rate at 250 °C), and rev-vdW-DF2 by 0.30 eV (59%). A second check judged r²SCAN+rVV10's mean errors by pass marks that we fixed beforehand. Its measurements are mostly of small molecules, and its desorptions mostly of weakly bound ones, near 200 K. The 55 free-energy barriers to desorption from metals were 22% off, mostly too high, which passes, but is no better than guessing one value for all (rev-vdW-DF2 was 30% off, mostly too low, and misses). Without Au and Ag r²SCAN+rVV10's error is 32%, which would miss. The 31 on bare oxides and graphite were 18% off, which passes (rev-vdW-DF2 was 29% off, and misses). The 20 prefactors of desorption were 1.5 decades off, mostly too high, which only just passes, but is no better than guessing one value for all. The 16 free-energy barriers to a first reaction on metals were 26% off, mostly too low, which misses (rev-vdW-DF2 was 26% off, mostly too low, and misses). The 14 free-energy barriers to a layer's decomposition on metals were 51% off, mostly too high, which misses, and is no better than guessing one value for all (rev-vdW-DF2 was 50% off, and misses). The worst was four times too high, in a perfect layer that left its fragments no free site, and 3 more layers gave no value. The 10 chances that a precursor reacts at a collision were 4.2 decades off, too high in 8, which misses, and is no better than guessing one value for all (rev-vdW-DF2 was 4.0 decades off, too high in 8, and misses). About half of those references are our estimates from the dose that saturates a face, whereas the calculation is for its best site. The 12 chances that H₂ or CH₄ reacts at a collision with a metal were 1.6 decades off, too high in 12, which passes (rev-vdW-DF2 was 1.0 decades off, too high in 10, and passes). The 43 full layers' densities were 27% off, which misses. On metals the outcome was right for 42 of 43 molecules that react on heating, and 18 of 27 that leave whole, which misses. Another 5 of its slowest cases hadn't ended. No rate was checked for a precursor of Mo, Ru or Hf, on a native oxide, or for any precursor on a layer. The SiOCH slab may not be in its lowest form. ", "definitions": "Energies are electronic ones, in eV, with no zero-point term. A binding energy, a top and a reaction energy count from the surface and the molecule apart, and are negative where they lie lower. A reaction's top is its highest saddle, or what stands in for one, and its products may lie higher still. Its barrier is that top above the whole molecule's bound state, as it's given. No barrier was searched between that state and the gas or a path's start, so the desorption barrier is taken as the binding's size. A reaction's values are those of the site where its path was followed, and its product may lie lower at another. A table of the fastest reaction's rates takes each method's own fastest at each temperature. But on a layer each reaction's way in from the gas was followed too, and gives the top where it's the harder step. A layer's loss counts from the intact layer, with any co-reactant apart. It's that of one of the better-held molecules, so a weaker one may go sooner, and the last ones later. A method that has no value for it is given r²SCAN+rVV10's in the fates. Those and the uptakes are a freshly dosed layer's, before any co-reactant. A star marks what is bound to the surface, and ·H a molecule or ligand that has taken up a hydrogen.", "rates": {"about": "Rates are by transition-state theory, from each named method's energies on r²SCAN+rVV10's structures, with a value for each temperature. The spread is the range of the methods' logarithms. rev-vdW-DF2 and optB88-vdW are close kin, so their agreement shows little. Gases are ideal, with their translation, rigid rotation, symmetry number and spin. Calculated vibrations are r²SCAN+rVV10's harmonic ones, of the whole molecule and of the surface's light atoms that it engages. A small imaginary one counts as real, and any under 50 cm⁻¹ is raised to that. Estimated vibrations come from a rule of ours, which turns a gas's rigid motions into soft vibrations and is fitted to calculated ones, so their prefactors are only typical ones. On 919 calculated states, most of them outside that fit, it misses the free energy's thermal part by 12% on average (about 13-fold in a rate at 280 °C), and by far more with bulky ligands, so it's shifted to match a like calculated state where there is one. For a bulky precursor that is bonded or reacting on an insulator's layer, that shift instead comes from fits of ours to how tightly its structure is held, made on about 4,000 calculated states. With each face left out in turn, they miss those states' thermal part by 5% on average (about threefold in a rate at 250 °C). They're less sure in the most crowded states, and at a top that is no saddle. Every site is taken to cover 0.2 nm², to match the calculated one, to ignore its neighbours and to trap each molecule that strikes it while it's empty. Desorption follows from that by detailed balance. “At once” marks a constant over kT/h, about 10¹³ s⁻¹, where this theory fails and no spread is given. A reaction's rate is how fast an unreacted site is converted for good, if that were its only reaction. A product can fall back until its by-product leaves, or until a further step uses it up, which is assumed to take a second. Only the time that a site spends unreacted is counted, unless a reaction's note says otherwise, so a rate can exceed that step's. A layer's group that leaves as a molecule counts as lost only once it's in the gas. An H atom that splits off an arriving molecule on a metal is assumed not to return. The rate includes the wait for a molecule, so it can't exceed the collisions, and methods that all reach that limit may still differ on the barrier. Tunnelling, other conformers and a weakly bound molecule's free gliding are left out, so the spread isn't the whole error. These are single steps on an ideal face, and not rates of growth.", "celsius": [150, 250, 350], "pressures_Pa": {"precursor": 10, "inhibitor": 100, "co-reactant": 100}}, "surfaces": {"Cu(111)": {"is": "bare Cu(111)", "work_function_eV": {"r²SCAN+rVV10": 4.93}}, "SiOCH": {"is": "methylated amorphous SiO₂ (a model of SiOCH), with 2.8 Si–CH₃ and 1.4 OH per nm²", "note": "This is one patch of 1.5 nm² of one glass, whose sites differ from each other and from other patches'. It has strained small rings, and hollows about 5 Å deep. Its methyls are all on top, where a real low-k film also has them inside, and often pores.", "slab's_band_edges_from_the_vacuum_eV": {"r²SCAN+rVV10": {"highest_filled": -7.73, "lowest_empty": -1.43}, "HSE06-D3(BJ)": {"highest_filled": -8.57, "lowest_empty": -1.24}}}}, "precursor_on_the_clean_surfaces": {"Cu(111)": {"cell": "0.88 nm², 64 atoms before the gas, 4×4 k-points and 540 eV", "doubts": ["Some of these results are doubtful; see the notes after them."], "whole_molecule": {"held_by": "3 bonds between its C and the face's Cu and 3 bonds between its Ru and the face's Cu", "shortest_distances_Å": {"its C to the face's Cu": 1.97, "its Ru to the face's Cu": 2.8}, "its_most_stretched_bond": "Ru–C, by 7%", "bader_charge_of_the_bound_molecule_e": -0.49, "binding_energy_eV": {"r²SCAN+rVV10": -0.74, "rev-vdW-DF2": -0.19, "optB88-vdW": -0.2, "spread": "0.55 eV (74%)"}, "vibrations": "calculated", "desorption": {"log10_prefactor_per_second_at_250_C": 18.4, "log10_rate_constant_per_second": {"r²SCAN+rVV10": [10.4, 11.9, 12.9], "rev-vdW-DF2": ["at once", "at once", "at once"], "optB88-vdW": ["at once", "at once", "at once"]}}}, "fastest_reaction_by_r²SCAN+rVV10_at_250_C": {"equation": "Ru(tmm)(CO)₃ → Ru(tmm)(CO)₂* + CO*", "doubts": ["Its top is the highest structure on the lowest way through all that DFT's search calculated, and may be no true saddle.", "Some of these results are doubtful; see the notes after them."], "sort": "scission of its Ru–CO bond", "lengths_at_its_top_Å": {"Ru–C, parting": 2.1}, "bader_charge_of_the_gas's_atoms_at_its_end_e": -0.65, "barrier_eV": {"r²SCAN+rVV10": 0.12, "rev-vdW-DF2": 0.14, "optB88-vdW": 0.16, "spread": "0.04 eV (33%)"}, "top_eV": {"r²SCAN+rVV10": -0.62, "rev-vdW-DF2": -0.05, "optB88-vdW": -0.04, "spread": "0.58 eV (94%)"}, "reaction_energy_eV": {"r²SCAN+rVV10": -1.67, "rev-vdW-DF2": -1.08, "optB88-vdW": -1.12, "spread": "0.59 eV (35%)"}, "vibrations": "calculated", "notes_on_the_results": {"doubts": ["An approximate top stands in for its transition state, so its rate is rough. By r²SCAN+rVV10 at 250 °C its product mostly falls back, so its rate rests on the assumed further step, and would be higher if that is quicker, as when its parts move apart on the metal or one of them desorbs."]}}, "other_reactions": [{"equation": "Ru(tmm)(CO)₃ → Ru(CO)₃* + tmm*", "doubts": ["Some of these results are doubtful; see the notes after them."], "r²SCAN+rVV10": {"reaction_energy_eV": -1.66}, "notes_on_the_results": {"doubts": ["At 250 °C its product mostly falls back.", "One of its bonds parts where no saddle was located, so its saddle is that of another stage.", "Its saddle is very loose, or another motion's.", "On its path the molecule comes near its periodic image, so the values include that contact."]}}, {"equation": "Ru(tmm)(CO)₃ → C₇H₅O₃Ru* + H*, by C–H scission", "r²SCAN+rVV10": {"top_eV": -0.05, "reaction_energy_eV": -0.54}}], "notes_on_the_results": {"doubts": ["The lowest pose, at -1.38 eV in r²SCAN+rVV10, has one of the molecule's own bonds open. It isn't taken as the bound molecule, as a reaction's path opens such a bond on its way. That can be easy, and a molecule that settles in that pose is held more firmly, and may face higher barriers, than is given."]}}, "SiOCH": {"cell": "1.45 nm², 109 atoms before the gas, 1×1 k-points and 540 eV", "whole_molecule": {"held_by": "1 hydrogen bond between its O and the face's H", "shortest_distances_Å": {"its O to the face's H": 2.1}, "bader_charge_of_the_bound_molecule_e": 0.0, "binding_energy_eV": {"r²SCAN+rVV10": -0.62, "rev-vdW-DF2": -0.55, "optB88-vdW": -0.78, "HSE06-D3(BJ)": -0.7, "ωB97M-V": -0.64, "spread": "0.23 eV (37%)"}, "vibrations": "calculated", "desorption": {"log10_prefactor_per_second_at_250_C": 17.4, "log10_rate_constant_per_second": {"r²SCAN+rVV10": [11.4, 12.6, "at once"], "rev-vdW-DF2": [12.3, "at once", "at once"], "optB88-vdW": [9.5, 11.0, 12.0], "HSE06-D3(BJ)": [10.5, 11.8, 12.7], "ωB97M-V": [11.2, 12.4, "at once"], "spread": [2.8, null, null]}}}, "fastest_reaction_by_r²SCAN+rVV10_at_250_C": {"equation": "O–H* + Ru(tmm)(CO)₃ → O–Ru(CO)₃(tmm·H)*", "doubts": ["Some of these results are doubtful; see the notes after them."], "sort": "addition of the face's O–H to its tmm ligand and its Ru", "lengths_at_its_top_Å": {"O–H, parting": 0.99, "H–C, forming": 1.87, "Ru–O, forming": 2.7}, "bader_charge_of_the_gas's_atoms_at_its_end_e": 0.73, "barrier_eV": {"r²SCAN+rVV10": 1.07, "rev-vdW-DF2": 1.01, "optB88-vdW": 1.0, "HSE06-D3(BJ)": 1.14, "ωB97M-V": 1.27, "spread": "0.27 eV (25%)"}, "top_eV": {"r²SCAN+rVV10": 0.46, "rev-vdW-DF2": 0.47, "optB88-vdW": 0.22, "HSE06-D3(BJ)": 0.44, "ωB97M-V": 0.63, "spread": "0.41 eV (89%)"}, "reaction_energy_eV": {"r²SCAN+rVV10": -0.94, "rev-vdW-DF2": -0.77, "optB88-vdW": -1.09, "HSE06-D3(BJ)": -0.95, "ωB97M-V": -1.05, "spread": "0.32 eV (34%)"}, "vibrations": "calculated", "log10_prefactor_per_second_at_250_C": 13.0, "notes_on_the_results": {"doubts": ["By r²SCAN+rVV10 at 250 °C its product mostly falls back, so its rate rests on the assumed further step, and would be higher if that is quicker.", "Its saddle is very loose, or another motion's.", "Its reaction energy is that of a lower form of the product, to which no way was calculated."]}}, "other_reactions": [{"equation": "Ru(tmm)(CO)₃ → Ru(tmm)(CO)₂* + CO", "r²SCAN+rVV10": {"reaction_energy_with_the_by_product_in_the_gas_eV": 1.17}}]}}, "inhibitor_on_the_clean_surfaces": {"Cu(111)": {"cell": "0.88 nm², 64 atoms before the gas, 4×4 k-points and 510 eV", "whole_molecule": {"held_by": "no bond or hydrogen bond, going by distances", "shortest_distances_Å": {"its N to the face's Cu": 2.35}, "its_most_stretched_bond": "Si–N, by 3%", "bader_charge_of_the_bound_molecule_e": 0.01, "binding_energy_eV": {"r²SCAN+rVV10": -1.16, "rev-vdW-DF2": -0.77, "optB88-vdW": -0.94, "spread": "0.39 eV (34%)"}, "vibrations": "calculated", "desorption": {"log10_prefactor_per_second_at_250_C": 19.7, "log10_rate_constant_per_second": {"r²SCAN+rVV10": [6.9, 9.4, 11.0], "rev-vdW-DF2": [11.5, "at once", "at once"], "optB88-vdW": [9.5, 11.5, 12.8], "spread": [4.6, null, null]}}}, "fastest_reaction_by_r²SCAN+rVV10_at_250_C": {"equation": "SiMe₂(NMe₂)₂ → C₆H₁₇N₂Si* + H*, by C–H scission", "doubts": ["Some of these results are doubtful; see the notes after them."], "sort": "scission of one of its C–H bonds", "lengths_at_its_top_Å": {"C–H, parting": 1.96}, "bader_charge_of_the_gas's_atoms_at_its_end_e": -0.38, "barrier_eV": {"r²SCAN+rVV10": 1.09, "rev-vdW-DF2": 0.92, "optB88-vdW": 0.98, "spread": "0.17 eV (16%)"}, "top_eV": {"r²SCAN+rVV10": -0.06, "rev-vdW-DF2": 0.15, "optB88-vdW": 0.04, "spread": "0.21 eV"}, "reaction_energy_eV": {"r²SCAN+rVV10": -0.47, "rev-vdW-DF2": -0.07, "optB88-vdW": -0.18, "spread": "0.40 eV (85%)"}, "vibrations": "calculated", "log10_prefactor_per_second_at_250_C": 14.9, "notes_on_the_results": {"doubts": ["By r²SCAN+rVV10 at 250 °C its H could return within a second, so its rate holds only if that H is carried off.", "Its reaction energy is that of a lower form of the product, to which no way was calculated."]}}, "log10_rate_of_the_fastest_reaction_per_site_per_second": {"r²SCAN+rVV10": [1.8, 1.5, 1.3], "rev-vdW-DF2": [-0.7, -0.6, -0.5], "optB88-vdW": [0.6, 0.5, 0.4], "spread": [2.5, 2.1, 1.8]}, "other_reactions": [{"equation": "SiMe₂(NMe₂)₂ → SiMe₂(NMe₂)* + NMe₂*", "doubts": ["Some of these results are doubtful; see the notes after them."], "r²SCAN+rVV10": {"reaction_energy_eV": -0.65}, "notes_on_the_results": {"doubts": ["At 250 °C its product mostly falls back.", "Another proposed path, which might be lower, came to nothing in DFT.", "On its path the molecule comes near its periodic image, so the values include that contact.", "Its reaction energy is that of a lower form of the product, to which no way was calculated."]}}]}, "SiOCH": {"cell": "1.45 nm², 109 atoms before the gas, 1×1 k-points and 540 eV", "whole_molecule": {"held_by": "1 hydrogen bond between its N and the face's H", "shortest_distances_Å": {"its N to the face's H": 1.6}, "bader_charge_of_the_bound_molecule_e": 0.1, "binding_energy_eV": {"r²SCAN+rVV10": -0.92, "rev-vdW-DF2": -0.86, "optB88-vdW": -1.1, "HSE06-D3(BJ)": -0.95, "ωB97M-V": -0.9, "spread": "0.24 eV (26%)"}, "vibrations": "calculated", "desorption": {"log10_prefactor_per_second_at_250_C": 18.3, "log10_rate_constant_per_second": {"r²SCAN+rVV10": [8.5, 10.4, 11.6], "rev-vdW-DF2": [9.1, 10.8, 12.0], "optB88-vdW": [6.3, 8.6, 10.1], "HSE06-D3(BJ)": [8.0, 10.0, 11.3], "ωB97M-V": [8.6, 10.5, 11.7], "spread": [2.8, 2.2, 1.9]}}}, "fastest_reaction_by_r²SCAN+rVV10_at_250_C": {"equation": "O–H* + SiMe₂(NMe₂)₂ → O–SiMe₂(NMe₂)* + HNMe₂", "sort": "exchange of its NMe₂ with the face's O–H", "lengths_at_its_top_Å": {"O–H, parting": 1.72, "H–N, forming": 1.04, "Si–O, forming": 2.26}, "barrier_eV": {"r²SCAN+rVV10": 0.56, "rev-vdW-DF2": 0.56, "optB88-vdW": 0.52, "HSE06-D3(BJ)": 0.6, "ωB97M-V": 0.48, "spread": "0.12 eV (21%)"}, "top_eV": {"r²SCAN+rVV10": -0.36, "rev-vdW-DF2": -0.31, "optB88-vdW": -0.58, "HSE06-D3(BJ)": -0.35, "ωB97M-V": -0.42, "spread": "0.27 eV (75%)"}, "reaction_energy_with_the_by_product_in_the_gas_eV": {"r²SCAN+rVV10": -1.1, "rev-vdW-DF2": -1.01, "optB88-vdW": -1.2, "HSE06-D3(BJ)": -1.18, "ωB97M-V": -1.14, "spread": "0.19 eV (17%)"}, "desorption_barrier_of_the_by_product_eV": {"r²SCAN+rVV10": 0.42, "rev-vdW-DF2": 0.39, "optB88-vdW": 0.57, "HSE06-D3(BJ)": 0.47, "ωB97M-V": 0.46, "spread": "0.18 eV (43%)"}, "vibrations": "calculated", "log10_prefactor_per_second_at_250_C": 11.1}, "log10_rate_of_the_fastest_reaction_per_site_per_second": {"r²SCAN+rVV10": [0.3, -0.2, -0.5], "rev-vdW-DF2": [-0.3, -0.6, -0.9], "optB88-vdW": [2.9, 2.0, 1.3], "HSE06-D3(BJ)": [0.3, -0.2, -0.5], "ωB97M-V": [1.1, 0.5, 0.1], "spread": [3.2, 2.6, 2.2]}}}, "inhibitor_layers": {"Cu(111)": {"form": "a layer of SiC₆H₁₇N₂ from SiMe₂(NMe₂)₂, held by C–Cu bonds (SiMe₂(NMe₂)₂ → SiC₆H₁₇N₂* + ½ H₂)", "molecules_in_the_cell": 3, "molecules_per_nm2": 2.0, "height_Å": 6.1, "bonds_to_the_face": {"C–Cu": {"for_each_molecule": 1.7, "mean_Å": 2.16}, "N–Cu": {"for_each_molecule": 0.7, "mean_Å": 2.19}}, "share_of_the_face_hidden_from_above": 0.95, "widest_opening_from_above_Å": 1.1, "widest_opening_with_one_missing_Å": 5.5, "energy_of_adding_the_first_eV": {"r²SCAN+rVV10": -0.42, "rev-vdW-DF2": 0.03, "optB88-vdW": -0.05, "spread": "0.45 eV (107%)"}, "notes_on_the_results": {"doubts": ["By r²SCAN+rVV10 this form wouldn't be taken up in 100 s at 100 Pa and then stay for a second, between 100 and 300 °C, so the layer may not form.", "At 200 °C, with the inhibitor at 100 Pa and what it gives off at 0.1 Pa, this layer's free energy is about 1.4 eV a cell above that of the clean face, by r²SCAN+rVV10 and a lone molecule's thermal terms. So it would fill only with more of the inhibitor, or less of that gas."]}}, "SiOCH": {"form": "a layer of SiC₄H₁₂N from SiMe₂(NMe₂)₂, held by Si–O bonds, in place of some of the face's H (SiMe₂(NMe₂)₂ + H* → SiC₄H₁₂N* + C₂H₇N)", "doubts": ["Some of these results are doubtful; see the notes after them."], "molecules_in_the_cell": 1, "molecules_per_nm2": 0.7, "height_Å": 3.2, "bonds_to_the_face": {"Si–O": {"for_each_molecule": 1.0, "mean_Å": 1.64}}, "share_of_the_face_hidden_from_above": 0.26, "widest_opening_from_above_Å": 9.1, "face's_protons_left_in_the_cell": {"O–H": 1}, "energy_of_adding_the_first_eV": {"r²SCAN+rVV10": -1.12, "rev-vdW-DF2": -1.04, "optB88-vdW": -1.25, "HSE06-D3(BJ)": -1.21, "ωB97M-V": -1.17, "spread": "0.21 eV (19%)"}, "loss_by_H₂": {"equation": "C₄H₁₂NSi* + H₂ → C₄H₁₃NSi + H*", "top_eV": {"r²SCAN+rVV10": 2.5, "rev-vdW-DF2": 2.39, "optB88-vdW": 2.48, "HSE06-D3(BJ)": 2.52, "ωB97M-V": 2.64, "spread": "0.25 eV (10%)"}, "reaction_energy_with_the_by_product_in_the_gas_eV": {"r²SCAN+rVV10": 1.63, "rev-vdW-DF2": 1.53, "optB88-vdW": 1.8, "HSE06-D3(BJ)": 1.63, "ωB97M-V": 1.66, "spread": "0.27 eV (17%)"}, "vibrations": "calculated", "log10_rate_per_molecule_per_second": {"r²SCAN+rVV10": [-27.3, -21.5], "rev-vdW-DF2": [-25.9, -20.4, -16.6], "optB88-vdW": [-27.0, -21.2, -17.3], "HSE06-D3(BJ)": [-27.5, -21.6, -17.6], "ωB97M-V": [-28.9, -22.8, -18.6]}}, "notes_on_the_results": {"doubts": ["The layer that we call full hides 26% of the face, not counting the face's own groups, and has an opening 9.1 Å wide. One more molecule can be added, and only our criterion on its energy stops the layer there."]}}}, "precursor_on_a_full_layer": {"Cu(111)": "It wasn't calculated, since this layer isn't shown to stay at any of these temperatures, by any of the methods.", "SiOCH": {"cell": "1.45 nm², with 126 atoms in the slab and its layer, 1×1 k-points and a cutoff of 540 eV", "whole_molecule": {"held_by": "no bond or hydrogen bond, going by distances", "shortest_distances_Å": {"its H to the face's Si": 2.91}, "height_of_its_Ru_above_the_undisturbed_layer's_highest_heavy_atom_Å": -0.1, "bader_charge_of_the_bound_molecule_e": -0.01, "binding_energy_eV": {"r²SCAN+rVV10": -0.59, "rev-vdW-DF2": -0.53, "optB88-vdW": -0.8, "HSE06-D3(BJ)": -0.67, "ωB97M-V": -0.62, "spread": "0.27 eV (46%)"}, "vibrations": "estimated", "desorption": {"log10_prefactor_per_second_at_250_C": 17.6, "log10_rate_constant_per_second": {"r²SCAN+rVV10": [11.8, 13.0, "at once"], "rev-vdW-DF2": [12.5, "at once", "at once"], "optB88-vdW": [9.3, 10.9, 12.0], "HSE06-D3(BJ)": [10.9, 12.2, 13.0], "ωB97M-V": [11.4, 12.6, "at once"], "spread": [3.2, null, null]}}}, "fastest_reaction_by_r²SCAN+rVV10_at_250_C": {"equation": "O–H* + Ru(tmm)(CO)₃ → O–Ru(CO)₃(tmm·H)*", "doubts": ["Some of these results are doubtful; see the notes after them."], "sort": "addition of the face's O–H to its tmm ligand and its Ru", "lengths_at_its_top_Å": {"O–H, parting": 1.13, "H–C, forming": 1.52, "Ru–O, forming": 2.19}, "barrier_eV": {"r²SCAN+rVV10": 1.3, "rev-vdW-DF2": 1.31, "optB88-vdW": 1.26, "HSE06-D3(BJ)": 1.44, "ωB97M-V": 1.46, "spread": "0.20 eV (15%)"}, "top_eV": {"r²SCAN+rVV10": 0.71, "rev-vdW-DF2": 0.77, "optB88-vdW": 0.46, "HSE06-D3(BJ)": 0.77, "ωB97M-V": 0.84, "spread": "0.38 eV (54%)"}, "reaction_energy_eV": {"rev-vdW-DF2": 0.0, "optB88-vdW": -0.39, "HSE06-D3(BJ)": -0.1, "ωB97M-V": -0.26}, "vibrations": "estimated", "log10_prefactor_per_second_at_250_C": 12.4, "notes_on_the_results": {"doubts": ["By r²SCAN+rVV10 at 250 °C its product mostly falls back, so its rate rests on the assumed further step, and would be higher if that is quicker.", "Its saddle wasn't followed down to the reactants and the products.", "Its product is a lower form that another search met, perhaps at another place, and no path to that form was searched."]}}, "log10_rate_of_the_fastest_reaction_per_site_per_second": {"rev-vdW-DF2": [-14.9, -14.7, -12.6], "optB88-vdW": [-10.2, -10.9, -10.5], "HSE06-D3(BJ)": [-13.8, -13.8, -12.5], "ωB97M-V": [-11.9, -12.2, -11.0]}, "other_reactions": [{"equation": "[C₄H₁₂NSi]* + Ru(tmm)(CO)₃ → [C₄H₁₂NSi]Ru(tmm)(CO)₂* + CO, where the inhibitor's group is in square brackets", "doubts": ["Some of these results are doubtful; see the notes after them."], "r²SCAN+rVV10": {"top_eV": 1.36, "reaction_energy_with_the_by_product_in_the_gas_eV": 0.77}, "notes_on_the_results": {"doubts": ["Its saddle wasn't followed down to the reactants and the products."]}}]}}, "precursor_on_a_layer_with_one_molecule_missing": {"Cu(111)": "It wasn't calculated, since this layer isn't shown to stay at any of these temperatures, by any of the methods.", "SiOCH": "The cell holds one molecule, so this is the clean surface."}, "comparison": {"about": "These are calculated steps on ideal slabs, and no forecast of whether or where a film grows, even where the methods agree. A rule that we built on such steps called 22 of 50 published cases of selective deposition rightly (44%), where always saying “no selectivity” gets 25. What follows comes from the same states as the rates above. The precursor's uptake is how often an empty site gains it for at least a second. Where the bound molecule stays that long, every collision is assumed to count, less any that a calculated saddle before that state turns back. Otherwise it's the collisions times the chance of its likeliest reaction that leaves its central atom there. It has a range where a product can fall back or carry that atom off, or where the whole molecule, if it ignored its neighbours, would fill most sites but leaves within a second, as the further step that uses that state up takes a second or no time. Where r²SCAN+rVV10 has a by-product leave within that second, its calculated exit is the further step, and gives no range. By our own criterion the inhibitor stays where a lone molecule takes the layer's form within 100 s at 100 Pa, and then can't return to the gas within a second. A form that loses an H to a metal, or an acidic one to a bare metallic nitride's N or a metal's adsorbed O (whose hop to the metal is assumed), stays instead unless it's over 0.2 eV uphill in free energy, with that H adsorbed or gone as H₂ at 0.1 Pa, and always where we lack the H's energy. The layer is then taken to be complete, unless heat removes one of its molecules, or takes one over the top of a scission on a metal (other than a β hydrogen's), within a second, which may only thin it, and the precursor then has no rate. Nor has it where a form that wouldn't last crosses such a top, or loses one of two fragments other than H, sooner than it returns to the gas. Otherwise, where no form stays the surface is taken to be clean, though a few molecules may still break there, and where only another form does, whose layer wasn't calculated, the precursor has no rate. A layer is full by our own cut-off on what a further molecule gains, and a missing molecule's site is as it was before the inhibitor came. Further bonds, cross-links and reactions of a molecule's leftover ligands are left out, and only a few sorts of loss were searched. A form that has given off a by-product is assumed not to return, though on a hydroxylated oxide it might, by taking a neighbouring OH's proton.", "the_inhibitor's_fate": {"Cu(111)": {"r²SCAN+rVV10": ["has no known fate (its layer's energies and a lone molecule's disagree)", "doesn't stay", "doesn't stay"], "rev-vdW-DF2": ["doesn't stay", "doesn't stay", "doesn't stay"], "optB88-vdW": ["doesn't stay", "doesn't stay", "doesn't stay"]}, "SiOCH": {"note": "These leave out its decomposition, which has no calculated rate.", "r²SCAN+rVV10": ["stays", "stays", "stays"], "rev-vdW-DF2": ["stays", "stays", "stays"], "optB88-vdW": ["stays", "stays", "stays"], "HSE06-D3(BJ)": ["stays", "stays", "stays"], "ωB97M-V": ["stays", "stays", "stays"]}}, "log10_of_the_precursor's_uptake_on_Cu(111)_over_that_on_SiOCH": {"without the inhibitor": {"r²SCAN+rVV10": [10.9, "8.8 to 10.2", "5.8 to 11.0"], "rev-vdW-DF2": [6.0, "2.7 to 7.3", "0.8 to 8.3"], "optB88-vdW": ["3.1 to 5.0", "0.7 to 5.3", "-1.4 to 6.6"], "spread": [7.8, 8.1, 7.2]}}, "at_250_C": {"the inhibitor": "By r²SCAN+rVV10, on Cu(111) the inhibitor doesn't stay, and on SiOCH it stays. On SiOCH one more molecule would still lower the free energy, by about 0.5 eV, so a real layer may be denser, and may block better. On SiOCH the layer that we call full hides only 26% of the face, not counting any groups of the face's own. On SiOCH each of its molecules keeps a reactive group on its Si, whose further reactions are left out. On SiOCH no rate is given for the layer's loss by heat.", "without the inhibitor": "By r²SCAN+rVV10, on Cu(111) the precursor is taken up by reacting (Ru(tmm)(CO)₃ → Ru(tmm)(CO)₂* + CO*), at very roughly 10^3 s⁻¹, or at about 10^4 s⁻¹ if the product of another path (Ru(tmm)(CO)₃ → Ru(CO)₃* + tmm*), which can fall back, is used up at once. On Cu(111) the top is approximate, so the rate is rough. On SiOCH the precursor is taken up by reacting (O–H* + Ru(tmm)(CO)₃ → O–Ru(CO)₃(tmm·H)*), at about 10^-6 s⁻¹. On SiOCH that reaction may have an easier way than the one that is given, so the rate may be too low. Its calculated uptake is at least tenfold faster on Cu(111) by r²SCAN+rVV10 and rev-vdW-DF2, but left undecided between the two by optB88-vdW."}}}